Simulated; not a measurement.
{"formula": "Sr3Ir2Ge3", "space_group": "Cmcm", "property": "electric field gradients and quadrupole couplings", "method": {"name": "r²SCAN", "program": "dft", "known_error": "These runs use's own PAW data, which differ from the ground state's."}, "notes": ["The gradients are for atoms at rest. Vzz is the tensor's principal value of largest size. A coupling is the size of eQVzz/h, for the isotope's tabulated quadrupole moment Q (Stone, IAEA, INDC(NDS)-0833, 2021). A site's number counts its element's sites in the structure's order.", "Spin–orbit coupling is left out, which can move the gradients at and beside Ir. In our tests it moved some heavy elements' by next to nothing, and Bi's in Bi₂Se₃ by over half."], "caution": "Some of these results are doubtful; see the notes after them.", "values": {"sites": {"Sr1": {"Vzz_1e21_V_per_m2": 5.23, "asymmetry": 0.11, "isotope": "87Sr", "quadrupole_coupling_size_MHz": 38.6, "highest_NQR_line_MHz": 6.42}, "Sr2": {"Vzz_1e21_V_per_m2": -5.1, "asymmetry": 0.66, "isotope": "87Sr", "quadrupole_coupling_size_MHz": 37.6, "highest_NQR_line_MHz": 6.03}, "Ir": {"Vzz_1e21_V_per_m2": 15.1, "asymmetry": 0.06, "Vzz_axis": "at 88° to its shortest bond (to Ge)", "isotope": "191Ir", "quadrupole_coupling_size_MHz": 299, "highest_NQR_line_MHz": 149}, "Ge1": {"Vzz_1e21_V_per_m2": 1.07, "asymmetry": 0.9, "isotope": "73Ge", "quadrupole_coupling_size_MHz": 5.06, "highest_NQR_line_MHz": 0.785}, "Ge2": {"Vzz_1e21_V_per_m2": -8.38, "asymmetry": 0.82, "isotope": "73Ge", "quadrupole_coupling_size_MHz": 39.7, "highest_NQR_line_MHz": 6.24}}}, "structure": {"cell": {"a": 4.402, "b": 11.515, "c": 15.083}, "sites": [["Sr", "4c", 0, 0.1362, 0.25], ["Sr", "8f", 0, 0.4317, 0.1074], ["Ir", "8f", 0, 0.2807, 0.6038], ["Ge", "4c", 0, 0.8307, 0.25], ["Ge", "8f", 0, 0.1627, 0.0408]], "relaxed_in": "r²SCAN", "starting_structure": "a calculated one from the Alexandria database"}, "ground_state": {"method": "r²SCAN", "program": "dft", "energy_above_hull_meV_per_atom": 67, "magnetic_order": "none"}, "notes_on_the_results": {"notes": ["Among the atoms of Ir, Vzz lies along 2 different directions.", "By Löwdin's projections in the DFT code, Ir's d orbitals hold 8.12 electrons, and dxy + dx²−y² − (dxz + dyz)/2 − dz² is −0.11, with z along the axis of Vzz. These counts move charge from anions to cations, so they compare only between sites with like neighbours, and to about 0.03 electron. A positive imbalance makes Vzz more positive, but uneven p orbitals, which aren't counted, often outweigh it.", "The gradient at Ir is less sure than the known error says.", "At Sr1, Sr2, Ge1 and Ge2, a coarser mesh of k-points may change the gradient by up to a quarter, or by 0.04 × 10²¹ V/m² where it is small.", "Where the asymmetry is near 1, Vzz's sign and axis say little."]}, "run_times": {"this_property": ["r²SCAN single point with electric field gradients (16 atoms, 480 k-points): 1.9 min on 4 vCPUs (Intel Xeon).", "r²SCAN single point with electric field gradients on a coarser k-mesh as a check (16 atoms, 288 k-points): 95 s on 4 vCPUs (Intel Xeon).", "r²SCAN single point (16 atoms, 288 k-points): 20 s on 16 vCPUs (AMD EPYC).", "Together these used 19 vCPU-minutes."]}}